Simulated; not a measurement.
{"formula": "MoZn", "space_group": "I4/mmm", "property": "electric field gradients and quadrupole couplings", "method": {"name": "r²SCAN", "program": "dft", "known_error": "In our tests on 74 crystals, 83 quadrupole couplings of various elements lay typically 10% from the measured ones, and within 25% four times in five, though small ones can be far off."}, "notes": ["The gradients are for atoms at rest. Vzz is the tensor's principal value of largest size. A coupling is the size of eQVzz/h, for the isotope's tabulated quadrupole moment Q (Stone, IAEA, INDC(NDS)-0833, 2021). A site's number counts its element's sites in the structure's order."], "caution": "Some of these results are doubtful; see the notes after them.", "values": {"sites": {"Mo1": {"Vzz_1e21_V_per_m2": 5.38, "asymmetry": 0.0, "isotope": "95Mo", "quadrupole_coupling_size_MHz": 2.86, "highest_NQR_line_MHz": 0.859}, "Mo2": {"Vzz_1e21_V_per_m2": -8.9, "asymmetry": 0.0, "isotope": "95Mo", "quadrupole_coupling_size_MHz": 4.73, "highest_NQR_line_MHz": 1.42}, "Zn1": {"Vzz_1e21_V_per_m2": 7.13, "asymmetry": 0.09, "Vzz_axis": "at right angles to c", "isotope": "67Zn", "quadrupole_coupling_size_MHz": 21.0, "highest_NQR_line_MHz": 6.3}, "Zn2": {"Vzz_1e21_V_per_m2": 1.24, "asymmetry": 0.0, "Vzz_axis": "along c (along its bonds to Mo and Zn)", "isotope": "67Zn", "quadrupole_coupling_size_MHz": 3.65, "highest_NQR_line_MHz": 1.09}}}, "structure": {"cell": {"a": 4.468, "c": 11.894}, "sites": [["Mo", "4d", 0, 0.5, 0.25], ["Mo", "4e", 0, 0, 0.1305], ["Zn", "4c", 0, 0.5, 0], ["Zn", "4e", 0, 0, 0.3793]], "relaxed_in": "r²SCAN", "starting_structure": "a calculated one from the Open Quantum Materials Database"}, "ground_state": {"method": "r²SCAN", "program": "dft", "energy_above_hull_meV_per_atom": 96, "magnetic_order": "none"}, "notes_on_the_results": {"notes": ["At Mo1 and Mo2, a coarser mesh of k-points may change the gradient by up to a quarter, or by 0.04 × 10²¹ V/m² where it is small."]}, "run_times": {"this_property": ["r²SCAN single point with electric field gradients (8 atoms, 3,888 k-points): 17 s on 16 vCPUs (AMD EPYC).", "r²SCAN single point with electric field gradients (8 atoms, 1,600 k-points): 17 s on 4 vCPUs (AMD EPYC).", "Together these used 5.7 vCPU-minutes."]}}